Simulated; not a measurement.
{"formula": "C13H8F2O", "space_group": "C2/c", "property": "relaxed structure and formation energy", "method": {"name": "r²SCAN+rVV10", "program": "dft", "known_error": "On molecular and organic crystals with hydrogen in our tests, none with a Hubbard U, it put 14 formation energies 0.1 eV per atom below their measured enthalpies, and made volumes 5% too small, on average. Its competing phases and elements may have used any of our builds. Put on one zero, their energies agreed within 0.13 meV per atom in nine of ten, but about one magnetic run in fifty ended in another state."}, "notes": ["The hull is built from a list of measured and predicted phases of these elements, in the same method. Most of those were relaxed by a learned potential and then loosely by DFT, which in a few left the potential's cell as it was.", "The formation energy leaves out zero-point energy, which matters with so much hydrogen.", "The cohesive energy is relative to free atoms, and not to free molecules.", "An organic compound can lie far above the hull and still keep, since its bonds change only over high barriers.", "The groups are judged by their atoms' distances, and leave out bonds to metals.", "A label such as C1 counts that element's sites, in the structure's order.", "The formation energy is relative to graphite, H₂ molecules, O₂ molecules and F₂ molecules.", "Our list of phases has no other structure of this formula, so none was compared.", "In a crystal of molecules, the gap in r²SCAN+rVV10 was typically 35 to 45% narrower than by G₀W₀ in our tests."], "values": {"formation_energy_eV_per_atom": -0.229, "energy_above_hull_meV_per_atom": 250, "cohesive_energy_eV_per_atom": 5.38, "band_gap_eV": 3.13, "gap_is_direct": true, "least_direct_gap_eV": 3.13, "density_g_per_cm3": 1.52, "volume_Å3_per_atom": 9.92, "magnetic_order": "none", "covalent_groups_of_non_metals_per_formula_unit": {"C13H8F2O": 1}, "dimensions_of_bonding": 0, "is_polar": false, "nearest_neighbours_Å": {"C–H": 1.08, "C–O": 1.23, "C–F": 1.35, "C–C": 1.38}, "neighbours": {"C1": "1 O at 1.23 Å and 2 C at 1.49 Å", "C2": "3 C (2 at 1.40 and 1 at 1.49 Å)", "C3, C4, C5 and C6": "1 H at 1.08 Å and 2 C at 1.38 to 1.40 Å (C–C–C 118 to 121°)", "C7": "1 F at 1.35 Å and 2 C at 1.38 and 1.39 Å", "H1, H2, H3 and H4": "1 C at 1.08 Å", "O": "1 C at 1.23 Å", "F": "1 C at 1.35 Å"}, "lowest_mixture_of_other_formulas": [{"formula": "C", "share_of_atoms": 0.5}, {"formula": "(H3O)(HF)F", "space_group": "P2_1/c", "share_of_atoms": 0.292, "formation_energy_eV_per_atom": -1.46, "structure_is_from": "the Materials Project"}, {"formula": "CH4", "space_group": "I-43m", "share_of_atoms": 0.208, "formation_energy_eV_per_atom": -0.258, "structure_is_from": "the Materials Project"}], "energy_above_that_mixture_meV_per_atom": 250}, "measured": ["Measured at 295 K: a = 23.184 Å, b = 6.170 Å, c = 7.409 Å and β = 100.13° (Maginn and Davey, Acta Crystallographica C, 1994; COD 2009451). The relaxed volume is 8.7% smaller. In the measured cell, the relaxed fractional coordinates put every atom but H within 0.09 Å of its measured place, and every H within 0.26 Å. A measured place of H is often rough, above all where it was found with X-rays, which hardly see H and put it too near the atom that it is bonded to.", "Measured: volume 10.87 Å³/atom (295 K, diffraction)."], "structure": {"cell": {"a": 23.092, "b": 6.032, "c": 6.95, "beta": 100.27}, "sites": [["C", "4e", 0, 0.0324, 0.25], ["C", "8f", 0.0569, 0.1523, 0.2668], ["C", "8f", 0.0618, 0.3655, 0.1926], ["C", "8f", 0.1083, 0.0372, 0.3473], ["C", "8f", 0.1165, 0.4617, 0.1959], ["C", "8f", 0.1633, 0.1313, 0.354], ["C", "8f", 0.166, 0.342, 0.2763], ["H", "8f", 0.0231, 0.4583, 0.1294], ["H", "8f", 0.1041, 0.128, 0.9044], ["H", "8f", 0.1208, 0.374, 0.6373], ["H", "8f", 0.2033, 0.0455, 0.4174], ["O", "4e", 0, 0.8286, 0.25], ["F", "8f", 0.2193, 0.4354, 0.2804]], "relaxed_in": "r²SCAN+rVV10", "before_relaxation": {"source": "a measured one from the Crystallography Open Database", "space_group": "C2/c", "cell": {"a": 23.184, "b": 6.17, "c": 7.409, "beta": 100.13}, "sites": [["C", "4e", 0, 0.0309, 0.25], ["C", "8f", 0.0567, 0.1495, 0.2639], ["C", "8f", 0.0613, 0.3522, 0.191], ["C", "8f", 0.108, 0.0428, 0.344], ["C", "8f", 0.1154, 0.4519, 0.1943], ["C", "8f", 0.1619, 0.1389, 0.3508], ["C", "8f", 0.1641, 0.3382, 0.2763], ["H", "8f", 0.0282, 0.432, 0.14], ["H", "8f", 0.1054, 0.092, 0.89], ["H", "8f", 0.1196, 0.395, 0.646], ["H", "8f", 0.1948, 0.062, 0.41], ["O", "4e", 0, 0.8337, 0.25], ["F", "8f", 0.2173, 0.4348, 0.2823]]}}, "notes_on_the_results": {"notes": ["DFT reaches this structure both by itself and after a learned potential has taken the relaxation's first steps. No distortion of lower symmetry was looked for, except any that an order of spins or orbitals brings, so the crystal may be unstable against one.", "Its volume ends 9% smaller and its cell's c ends 6% shorter than in the measured structure from which it began. The calculation leaves out thermal and zero-point expansion.", "The strongest bonds, judged by their lengths, form separate C₁₃H₈OF₂ groups, and the shortest contact between those is H–H at 1.99 Å. Between atoms other than H it is C–O at 3.19 Å.", "No moments survive from a start with parallel spins.", "The band gap is direct, at Γ. The conduction bands are as low at the zone-boundary point k = (1, 0, 0), to within 0.01 eV. Here k is in the reciprocal axes of the conventional cell."]}, "run_times": {"relaxation_and_ground_state": ["The learned potential PET-MAD, first guess at the structure, which DFT may not use (48 atoms): 28 s on 4 vCPUs (AMD EPYC).", "r²SCAN+rVV10 single point, 2 runs (48 atoms, 25 k-points, spin-polarised): 11 s each on 16 vCPUs (AMD EPYC).", "r²SCAN+rVV10 relaxation, 5 runs (48 atoms): from 7 s (25 k-points, 2 steps) to 15 s (25 k-points, 11 steps) on 16 vCPUs (AMD EPYC), summing to 60 s.", "r²SCAN+rVV10 single point with band energies, 2 runs (48 atoms, 25 k-points): 8 s (bands at 13 k-points) and 14 s (bands at 55 k-points) on 16 vCPUs (AMD EPYC).", "Together these used 30 vCPU-minutes."]}}